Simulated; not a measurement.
{"material": "amorphous Ni₆₅Ti₃₅", "nominal_atomic_percent": {"Ni": 65.0, "Ti": 35.0}, "how_its_cells_were_made": "The learned potential PET-MAD-S 1.6 cooled 6 melts of about 100 atoms (starting temperature 1600 to 1800 K) at 13 to 41 K/ps, with its pressure corrected to DFT's, to 45% of their starting temperature, and then to 300 K in a few ps. VASP, in r²SCAN at one k-point, without spin, then relaxed each glass's atoms and volume at 0 K. So fast a quench leaves more disorder than a real glass has, and the composition may really crystallise or unmix.", "cell": "Number 2 of 5. One cell's values scatter about the glass's.", "atoms_in_the_cell": {"Ni": 65, "Ti": 35}, "structure": {"method": "A learned potential's quench, relaxed in r²SCAN by VASP.", "cubic_cell_side_angstrom": 10.759, "positions_angstrom": {"Ni": [[9.06, 8.26, 0.88], [3.98, 10.48, 8.96], [10.28, 0.2, 10.06], [3.79, 0.14, 6.58], [9.61, 10.06, 7.84], [7.39, 8.32, 7.52], [4.77, 8.56, 6.72], [8.19, 6.88, 9.74], [7.37, 9.92, 1.12], [1.3, 6.61, 7.2], [4.41, 6.62, 10.66], [2.4, 6.28, 3.5], [6.99, 2.46, 7.25], [4.16, 7.78, 2.01], [6.25, 0.2, 9.75], [5.14, 9.36, 0.46], [2.93, 8.76, 10.51], [1.96, 4.42, 8.82], [4.52, 7.28, 4.33], [8.36, 7.21, 5.54], [3.55, 3.93, 7.01], [5.78, 4.39, 7.43], [9.26, 3.33, 7.24], [9.67, 3.26, 4.81], [10.06, 0.78, 4.01], [10.37, 5.13, 8.55], [10.59, 9.29, 3.38], [10.49, 6.91, 10.41], [6.67, 8.9, 5.14], [9.55, 10.65, 1.69], [1.28, 0.23, 7.94], [9.89, 5.47, 6.12], [1.71, 4.28, 2.28], [9.98, 3.97, 2.53], [8.16, 1.38, 5.56], [4.98, 1.76, 8.22], [0.63, 8.96, 9.18], [2.55, 8.25, 5.47], [6.03, 8.9, 2.85], [8.52, 3.47, 0.76], [2.88, 4.84, 0.37], [8.73, 5.9, 1.2], [6.12, 6.16, 8.96], [0.54, 8.99, 6.67], [6.45, 5.03, 0.3], [1.95, 2.77, 10.63], [5.98, 2.82, 1.16], [3.47, 1.11, 3.99], [6.67, 6.56, 3.75], [0.69, 4.93, 4.35], [2.09, 6.91, 1.14], [7.97, 5.74, 7.48], [3.06, 3.73, 4.4], [8.43, 1.24, 8.56], [5.4, 2.82, 3.46], [9.07, 5.7, 3.87], [3.86, 6.29, 8.04], [6.04, 0.62, 4.58], [5.23, 4.82, 4.84], [2.24, 1.9, 6.02], [3.44, 10.38, 1.77], [7.89, 10.43, 3.47], [6.5, 2.68, 9.67], [1.33, 0.36, 2.58], [4.26, 1.49, 10.6]], "Ti": [[1.06, 2.47, 3.96], [4.5, 4.14, 9.66], [0.96, 3.96, 6.63], [5.34, 8.37, 9.07], [5.62, 0.63, 2.04], [2.67, 8.84, 7.85], [4.38, 9.71, 4.46], [0.0, 1.97, 1.32], [8.15, 9.44, 9.63], [10.4, 1.33, 6.51], [9.75, 7.46, 7.84], [8.47, 8.06, 3.17], [3.31, 2.38, 1.91], [5.99, 6.6, 6.34], [8.14, 4.24, 9.27], [6.4, 10.64, 7.16], [8.12, 1.3, 0.19], [0.52, 9.06, 0.81], [8.02, 2.04, 3.17], [2.15, 8.64, 2.99], [0.18, 7.38, 4.96], [1.5, 10.48, 5.09], [8.95, 9.68, 5.6], [7.14, 4.55, 2.61], [3.09, 5.88, 5.75], [7.51, 4.17, 5.51], [4.9, 2.39, 5.78], [1.96, 6.7, 9.56], [10.62, 2.42, 9.21], [2.69, 2.09, 8.36], [4.35, 5.26, 2.42], [0.06, 6.48, 2.32], [0.22, 4.62, 0.19], [6.57, 7.35, 0.94], [2.06, 0.35, 10.53]]}}, "density": {"method": "The volume that VASP's r²SCAN gave after the learned potential's quench.", "known_error": "Against 31 measured amorphous metals it was 3% high on average, and its root-mean-square error in a change was 9%.", "g_per_cm3": 7.32}, "resistivity": {"method": "Calculated by the Kubo–Greenwood formula, in r²SCAN without spin, by our plane-wave PAW DFT code, at 500 eV on a shifted 3×3×3 mesh. The formula's delta function is broadened to a half-width of 0.1 eV at 1/e of its height. The conductivity is averaged over the axes. The structure is VASP's relaxed one, with no thermal motion, so the temperature enters only by the Fermi function. Spin–orbit coupling, localisation beyond the cell, and a real sample's impurities, voids and surfaces are left out.", "known_error": "It narrowly missed our bar on 93 measured amorphous metals with under 40% of Mn, Fe and Co. It was about 10% low on average, and the root-mean-square error of the logarithm was 26% (32% among films), against 53% for one constant. By a split made afterwards, the 71 that are based on transition metals give 21% against 28%, with 83% of clearly different pairs in the right order, where our bar is 85%. All ten that measure over 300 µΩ cm came out at 0.4 to 0.7 of that. Only one of the 93 held nitrogen, and none was a boride or phosphide of an early transition metal.", "cautions": ["Some of these results are doubtful; see the notes after them."], "at_300_k_microohm_cm": 189.0, "at_other_broadenings_microohm_cm": {"0.05 eV": 203.0, "0.2 eV": 183.0, "0.4 eV": 172.0}, "notes_on_the_results": {"cautions": ["In this cell, the program found no broadening at which the conductivity is level at 300 K.", "Among the checked alloys that were calculated at 100 to 200 µΩ cm, one constant did as well as this method (22%), so a small difference from another such alloy may not be real."]}}, "density_of_states": {"method": "Our sums over the same levels, in r²SCAN without spin, by our plane-wave PAW DFT code, each broadened by exp(−x²/s²) with s = 0.15 eV, and counting both spins.", "known_error": "It wasn't checked against measurements. A measured Sommerfeld coefficient is larger than the bare one, by the electrons' coupling to vibrations and spins.", "at_the_fermi_level_per_ev_and_atom": 0.78}, "run_times": ["r²SCAN ground state and Kubo–Greenwood sums in our DFT code (100 atoms): 276 s on 16 vCPUs (AMD EPYC)."]}